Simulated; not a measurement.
{"formula": "NaO2", "space_group": "Pbca", "property": "magnetic ground state among collinear orders", "method": {"name": "r²SCAN", "program": "dft", "known_error": "On insulators without a U in our tests, it told rightly whether a magnet has a net moment or is an antiferromagnet in 124 of 135, missed measured ordered moments by 0.4 μB on average, and gave an order to 9 of 22 that really have none. Its competing phases and elements may have used one too. Put on one zero, their energies agreed within 0.13 meV per atom in nine of ten, but about one magnetic run in fifty ended in another state."}, "notes": ["The moments are spins alone, and a site's is that within a sphere whose radius is about 0.4 of its atom's shortest bond.", "The crystal's structure is within 0.1 Å of space group Cmce.", "Where the moments lie on non-metals, the gap in r²SCAN can be far narrower than a hybrid functional's."], "caution": "Some of these results are doubtful; see the notes after them.", "values": {"magnetic_order": "ferromagnetic", "kind_of_order_is_decided_in_this_method": null, "net_moment_μB_per_formula_unit": 1.0, "magnetisation_T": 0.31, "site_moments_μB": {"O": 0.33}, "list_of_orders": [{"order": "parallel spins", "energy_meV_per_magnetic_atom": 0}, {"order": "spins opposed in none of the O–O pairs at 3.06 Å, half at 3.18 Å and half at 3.36 Å", "energy_meV_per_magnetic_atom": 2.8}, {"order": "spins opposed in half of the O–O pairs at 3.06 Å, none at 3.18 Å and half at 3.36 Å", "energy_meV_per_magnetic_atom": 3.7}, {"order": "spins opposed in none of the O–O pairs at 3.06 Å, all at 3.18 Å and all at 3.36 Å", "energy_meV_per_magnetic_atom": 5.3}]}, "structure": {"cell": {"a": 4.826, "b": 5.623, "c": 5.623}, "sites": [["Na", "4a", 0, 0, 0], ["O", "8c", 0.0039, 0.0858, 0.4177]], "relaxed_in": "r²SCAN", "starting_structure": "a calculated one from the Materials Project"}, "ground_state": {"method": "r²SCAN", "program": "dft", "energy_above_hull_meV_per_atom": 0}, "notes_on_the_results": {"notes": ["By their coarse meshes of k-points, the list's energies can be several meV off.", "The crystal's relaxation moved far from the starting structure.", "The crystal's relaxation began in space group Pa-3 with 12 atoms in the primitive cell, and didn't keep that symmetry.", "This is the lowest state found from 21 collinear starts. The list's distances and energies, per O, are from rougher runs with fewer k-points, on one structure close to the final one. The list leaves out further states, from +6.5 up.", "Parallel spins gain 72 meV per O by a distortion that changes the crystal's symmetry, to which an opposed order led."]}}